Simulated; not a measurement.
{"formula": "Li2NpN2", "space_group": "P-3m1", "property": "effective masses", "method": {"name": "r²SCAN without spin–orbit coupling or phonons, as the bare bands' conductivity masses, averaged over each edge's carriers at 300 K", "program": "The DFT code and BoltzTraP2 26.3.1"}, "notes": ["A carrier's mass is the harmonic mean over directions.", "The distance to the next band is the least at one k-point, among the states within 0.1 eV of the edge.", "The moments are held in their order, which a real crystal may have lost at 300 K. Another order, even of nearly the same energy, can halve or double a heavy mass.", "Values are capped at 50 mₑ. A heavier mass is only rough, and the interpolation's noise can make it far too light.", "In reality an actinide's 5f bands are much changed by spin–orbit coupling and by correlation, which are left out, so the figures for any edge that is made of them are only a rough guide.", "The remaining notes are on the crystal's structure and ground state.", "A partly filled 5f shell has several states in r²SCAN, and a calculation can end in one that is up to 0.1 eV per atom above the lowest, with another gap and another ranking of the magnetic orders.", "The ground state's moments on neptunium are the spins alone, without the orbital moments that spin–orbit coupling brings. The real moments on neptunium, and their order, may be quite different, or they may vanish.", "r²SCAN puts the filled 5f levels of neptunium too high and the empty ones too low, so the real gap may be much wider than r²SCAN's.", "With spin–orbit coupling a gap in r²SCAN is usually too narrow, so it needn't be nearer the real one than the gap without.", "r²SCAN can choose the wrong magnetic order, or give one to a crystal that really has none."], "caution": "Some of these results are doubtful; see the notes after them.", "values": {"electron_mass_mₑ": 2.4, "electron_masses_by_direction_mₑ": {"in the ab plane": 1.6, "along c": 19}, "electron_density_of_states_mass_mₑ": 4.0, "effective_density_of_conduction_states_at_300_K_per_cm3": 2e+20, "distance_to_the_next_conduction_band_of_its_spin_eV": 0.27, "hole_mass_mₑ": 6.5, "hole_masses_by_direction_mₑ": {"in the ab plane": 4.4, "along c": "over 50"}, "hole_density_of_states_mass_mₑ": 7.9, "effective_density_of_valence_states_at_300_K_per_cm3": 5.6e+20, "distance_to_the_next_valence_band_of_its_spin_eV": 0.0}, "structure": {"cell": {"a": 3.5, "c": 5.503}, "sites": [["Li", "2d", "1/3", "2/3", 0.3944], ["Np", "1a", 0, 0, 0], ["N", "2d", "1/3", "2/3", 0.772]], "relaxed_in": "r²SCAN", "starting_structure": "a calculated one, made by putting other elements into a structure from the Materials Project or the Crystallography Open Database and relaxing it with the learned potential PET-OMat"}, "ground_state": {"method": "r²SCAN", "program": "dft", "energy_above_hull_meV_per_atom": 0, "magnetic_order": "antiferromagnetic", "kind_of_order_is_decided_in_this_method": false}, "notes_on_the_results": {"notes": ["Spin–orbit coupling, which is left out, takes much of r²SCAN's gap, so the real masses may be far from these, and even several times lighter.", "Holes: 4.42 mₑ in the ab plane and 85 along c, with a harmonic mean of 6.46. Their density-of-states mass, with all bands and valleys, is 7.91 mₑ. At the edge's own wavevector, the next band of its spin lies 0.23 eV lower. Among the states within 0.1 eV of the edge, that vertical distance falls to zero.", "HSE06 puts a band edge in another valley, so the masses may differ from these.", "The gap of these bands, 0.66 eV, is well under HSE06's, 2.19, so their edges may be other states than the real ones, or have other shapes.", "The magnetic cell is twice as large as the crystal's primitive cell. That folds the bands, so the next band can be the same one, brought from another wavevector.", "The remaining notes are on the crystal's structure and ground state.", "The magnetic order is undecided, since the lowest states are too close to rank with confidence.", "The gap depends on the order: in r²SCAN and on the same k-points, another state, with a net moment of 3.0 μB per formula unit, has a gap that is 0.25 eV narrower."], "on_the_method": {"known_error": "We have no test on magnets or on bands as narrow as its holes', whose masses depend strongly on the functional, and whose real carriers often hop as small polarons."}}, "run_times": {"this_property": ["r²SCAN single point with band energies, 4 runs (10 atoms, 576 k-points, spin-polarised): from 12 s (bands at 69 k-points) to 29 s (bands at 320 k-points) on 16 vCPUs (AMD EPYC), summing to 83 s.", "BoltzTraP2, band interpolation and Boltzmann transport (10 atoms, 12 bands, 178 irreducible k-points): 9 s on 4 vCPUs (Intel Xeon).", "Together these used 23 vCPU-minutes."]}}